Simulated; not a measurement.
{"formula": "TaMn2Pt3", "space_group": "P4/mmm", "property": "altermagnetism and spin splitting", "method": {"name": "r²SCAN", "program": "dft", "known_error": "Its classing of a given order agreed with a second analysis for all 137 antiferromagnets in our tests, so it is as sure as the calculated order and structure."}, "notes": ["In the calculated order, spins are opposed in all of the Mn–Mn pairs at 2.83 Å and in none at 3.67 Å. The real crystal's pattern can be another.", "The values leave out spin–orbit coupling.", "The remaining notes are on the crystal's structure and ground state.", "r²SCAN can give a metal moments that are too large, or that the real one lacks, and can choose the wrong order.", "r²SCAN's large moments on Mn made several metals' volumes over 5% too large in our tests."], "structure": {"cell": {"a": 2.826, "c": 11.428}, "sites": [["Ta", "1a", 0, 0, 0], ["Mn", "2g", 0, 0, 0.3394], ["Pt", "1d", 0.5, 0.5, 0.5], ["Pt", "2h", 0.5, 0.5, 0.1733]], "relaxed_in": "r²SCAN", "starting_structure": "a calculated one from the Alexandria database"}, "values": {"is_altermagnet": false, "largest_spin_moment_within_a_sphere_μB": 4.05}, "ground_state": {"method": "r²SCAN", "program": "dft", "energy_above_hull_meV_per_atom": 6, "magnetic_order": "antiferromagnetic"}, "notes_on_the_results": {"notes": ["It isn't an altermagnet, since a translation takes one spin's atoms to the other's, which makes the two spins' bands the same at every k-point. None of the orders that were searched is one."]}}